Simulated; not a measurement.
{"material": "amorphous Hf₆₃Al₁₉Si₁₈ oxide", "family": "amorphous high-κ oxides", "design": {"base": "Hf", "second": "Si", "second_percent": 18, "third": "Al", "third_percent": 19, "fourth": null, "fourth_percent": 0, "nitrogen": 0}, "nominal_atomic_percent": {"Al": 6.54, "Hf": 21.69, "O": 65.58, "Si": 6.2}, "method": "One cell of this glass, which learned potentials quenched from the melt and DFT then relaxed. One cell's values scatter about the glass's. Springs kept the hot anions from pairing. So fast a quench leaves more disorder than a real glass has, and the composition may really crystallise or unmix. VASP then calculated the cells in r²SCAN+rVV10 at one k-point, without spin. A cell counts as relaxed if no force is over 0.15 eV/Å. A learned potential proposes how the ions follow a strain or a field, and directions in which it slides are pinned. That can leave one cell's modulus a fifth too high. The moduli are Voigt's averages, an upper bound. Neighbours are counted within 1.32 times the cation's usual distance to its three nearest anions, and their means are over the cations. The mean bond length averages each kind of bond's median. The formation energy is from the elements' crystals and molecules, whose runs had their own cutoff and k-meshes, with no correction. The electrons' responses are plain r²SCAN's. The spectrum is of independent electrons on a finer mesh, with the empty bands raised by HSE06's shift. Tauc's line is fitted where α is 30,000 to 200,000 per cm, and no gap is given where it ends well below the cells' lowest transitions. The index is at 633 nm, from ε∞ in a finite field, with that spectrum's dispersion.", "check_against_measurements": {"summary": "Against measurements on dense films and bulk glasses of oxides and oxynitrides, this method's mean error, and its root-mean-square error in a change, were: density 1% low and 5% (45 cases); Young's modulus 18% low and 21% (29 cases); index 1% high and 3% (34 cases); dielectric constant κ 3% low and 37% (76 cases); Tauc gap 13% low and 23% (31 cases, and 1 with no value). Over amorphous materials of all sorts, they were 1% high and 2% for 50 bond lengths, and 1% high and 13% for 53 coordination numbers. No formation energy or thermal conductivity was compared.", "properties": {"density": {"bar": "met", "least_change_taken_as_resolved": "12%"}, "Young's modulus": {"bar": "missed, with an error in a change of 21% (23% among films), against a bar of 11% and 64% for predicting no change", "least_change_taken_as_resolved": "26%"}, "refractive index": {"bar": "missed, with an error in a change of 4.1% among films, against a bar of 3.5% and 19% for predicting no change", "least_change_taken_as_resolved": "7%"}, "dielectric constant κ": {"bar": "missed, with an error in a change of 37% (45% among films), against a bar of 15% and 90% for predicting no change", "least_change_taken_as_resolved": "57%"}, "Tauc gap": {"bar": "missed, with an error in a change of 23%, against a bar of 9% and 39% for predicting no change", "least_change_taken_as_resolved": "26%"}, "mean bond length": {"bar": "missed, with an error in a change of 2.7% among films, against a bar of 2% and 22% for predicting no change", "least_change_taken_as_resolved": "4%"}, "mean coordination number": {"bar": "missed, with an error in a change of 13% (15% among films), against a bar of 10% and 69% for predicting no change", "least_change_taken_as_resolved": "17%"}}}, "atoms_in_the_cell": {"Al": 6, "Hf": 21, "O": 63, "Si": 6}, "density_g_per_cm3": 7.391, "youngs_modulus_gpa": 130.846, "mean_coordination": 5.576, "mean_bond_length_angstrom": 1.992, "formation_energy_ev_per_atom": -3.497, "static_dielectric_constant": 15.32, "refractive_index": 1.944, "tauc_gap_ev": 5.834, "bulk_modulus_gpa": 127.718, "shear_modulus_gpa": 49.218, "electronic_dielectric_constant": 3.69, "hse06_gap_between_levels_at_gamma_ev": 5.311, "failures": [], "structure_from_the_learned_potential": {"cubic_cell_side_angstrom": 10.467, "positions_angstrom": {"Al": [[7.566, 1.109, 2.352], [7.59, 6.787, 5.789], [2.264, 1.882, 8.482], [6.952, 3.224, 10.066], [7.94, 4.05, 4.501], [10.403, 5.558, 5.832]], "Hf": [[2.785, 4.465, 1.613], [8.797, 9.913, 5.965], [3.569, 8.991, 8.908], [1.817, 5.279, 8.462], [10.303, 2.195, 0.494], [1.131, 7.298, 0.775], [0.958, 8.172, 6.888], [8.481, 8.473, 2.934], [2.108, 7.795, 3.775], [0.509, 9.992, 9.644], [4.881, 3.473, 7.724], [6.209, 6.677, 8.993], [0.308, 0.292, 3.014], [7.327, 10.036, 10.231], [4.527, 1.342, 0.376], [1.919, 3.274, 5.192], [10.064, 4.991, 2.654], [4.799, 8.312, 5.737], [6.636, 5.506, 2.096], [4.509, 5.093, 4.421], [2.366, 0.219, 5.52]], "O": [[6.571, 4.942, 0.209], [10.263, 6.527, 7.516], [8.469, 5.928, 9.199], [7.393, 3.252, 8.267], [8.632, 5.436, 5.428], [3.26, 7.839, 1.955], [8.307, 8.139, 4.934], [10.011, 5.823, 0.739], [8.137, 2.828, 5.64], [3.913, 3.936, 5.951], [3.84, 1.367, 4.704], [2.197, 5.73, 0.043], [2.967, 3.578, 8.52], [9.525, 8.886, 7.669], [0.23, 4.318, 9.199], [6.342, 4.52, 3.988], [4.918, 9.494, 0.322], [0.367, 9.878, 5.75], [7.679, 8.196, 9.621], [8.415, 6.497, 2.682], [0.721, 1.592, 9.21], [4.311, 0.745, 2.214], [5.275, 2.814, 9.58], [1.301, 4.656, 6.598], [2.0, 9.787, 3.605], [3.352, 0.721, 9.313], [3.26, 2.812, 0.824], [4.588, 7.194, 10.176], [0.737, 3.616, 1.638], [5.978, 1.81, 6.792], [1.332, 6.238, 2.569], [7.515, 9.831, 1.784], [0.214, 4.333, 4.454], [7.654, 7.2, 7.457], [8.341, 3.991, 2.774], [2.391, 7.201, 8.095], [9.108, 0.341, 10.051], [6.025, 7.479, 1.908], [2.087, 8.849, 10.37], [6.406, 1.295, 3.635], [6.626, 9.694, 6.287], [8.477, 0.932, 7.269], [0.874, 0.507, 1.064], [10.256, 7.944, 9.737], [4.606, 5.191, 2.268], [0.683, 7.054, 5.119], [8.965, 10.317, 3.931], [2.119, 1.838, 6.739], [6.767, 1.655, 0.731], [5.471, 5.256, 7.894], [5.926, 6.674, 5.34], [8.724, 3.534, 0.032], [5.04, 7.982, 7.829], [4.94, 9.539, 4.185], [3.662, 6.863, 4.557], [1.111, 1.619, 4.318], [2.842, 4.105, 3.637], [6.068, 0.182, 8.79], [10.406, 8.599, 2.312], [4.199, 10.215, 6.958], [9.264, 1.574, 2.121], [1.741, 9.745, 8.012], [2.694, 8.644, 5.76]], "Si": [[5.746, 0.211, 7.215], [7.644, 2.264, 7.029], [4.667, 8.028, 1.141], [9.44, 4.927, 9.977], [9.003, 7.459, 8.527], [4.905, 0.649, 3.692]]}}, "structure_relaxed_by_dft": {"cubic_cell_side_angstrom": 10.455, "positions_angstrom": {"Al": [[7.561, 1.115, 2.35], [7.581, 6.765, 5.768], [2.261, 1.901, 8.473], [6.939, 3.223, 10.057], [7.945, 4.016, 4.49], [10.399, 5.536, 5.826]], "Hf": [[2.776, 4.481, 1.614], [8.778, 9.895, 5.94], [3.56, 8.975, 8.897], [1.806, 5.281, 8.451], [10.305, 2.217, 0.491], [1.105, 7.297, 0.771], [0.95, 8.156, 6.875], [8.439, 8.46, 2.918], [2.119, 7.781, 3.769], [0.538, 10.01, 9.653], [4.866, 3.473, 7.71], [6.217, 6.666, 8.989], [0.306, 0.287, 3.009], [7.315, 10.042, 10.217], [4.51, 1.347, 0.369], [1.93, 3.256, 5.181], [10.056, 5.001, 2.668], [4.784, 8.293, 5.736], [6.641, 5.481, 2.112], [4.507, 5.084, 4.414], [2.36, 0.211, 5.518]], "O": [[6.562, 4.938, 0.215], [10.262, 6.492, 7.509], [8.447, 5.924, 9.193], [7.408, 3.245, 8.271], [8.627, 5.413, 5.414], [3.284, 7.838, 1.976], [8.289, 8.121, 4.916], [9.988, 5.826, 0.738], [8.143, 2.803, 5.643], [3.907, 3.932, 5.945], [3.821, 1.394, 4.706], [2.189, 5.739, 0.034], [2.961, 3.585, 8.514], [9.496, 8.845, 7.608], [0.227, 4.308, 9.2], [6.344, 4.495, 3.997], [4.934, 9.503, 0.344], [0.362, 9.866, 5.737], [7.681, 8.203, 9.594], [8.42, 6.48, 2.688], [0.721, 1.605, 9.2], [4.314, 0.782, 2.218], [5.266, 2.81, 9.563], [1.308, 4.636, 6.59], [1.99, 9.767, 3.606], [3.324, 0.718, 9.301], [3.243, 2.828, 0.8], [4.607, 7.2, 10.18], [0.739, 3.635, 1.635], [5.97, 1.81, 6.793], [1.34, 6.229, 2.556], [7.492, 9.835, 1.776], [0.216, 4.312, 4.448], [7.638, 7.171, 7.437], [8.332, 3.974, 2.757], [2.394, 7.2, 8.079], [9.114, 0.322, 10.046], [6.059, 7.482, 1.929], [2.096, 8.834, 10.365], [6.411, 1.299, 3.648], [6.612, 9.676, 6.274], [8.45, 0.902, 7.282], [0.897, 0.528, 1.066], [10.26, 7.942, 9.688], [4.606, 5.208, 2.272], [0.676, 7.035, 5.108], [8.943, 10.298, 3.911], [2.114, 1.833, 6.736], [6.758, 1.662, 0.728], [5.493, 5.243, 7.88], [5.92, 6.661, 5.307], [8.707, 3.527, 0.045], [5.038, 7.968, 7.818], [4.905, 9.546, 4.194], [3.644, 6.84, 4.588], [1.103, 1.614, 4.308], [2.839, 4.108, 3.627], [6.032, 0.177, 8.785], [10.369, 8.586, 2.272], [4.182, 10.196, 6.95], [9.259, 1.563, 2.103], [1.731, 9.729, 7.999], [2.682, 8.629, 5.752]], "Si": [[5.731, 0.207, 7.204], [7.644, 2.252, 7.037], [4.691, 8.035, 1.159], [9.416, 4.919, 9.971], [8.986, 7.452, 8.508], [4.896, 0.673, 3.702]]}}, "run_times": ["melt and quench on the learned potential PET-MAD-S 1.6 (with VASP's single points, to correct its pressure), 6 runs (96 to 101 atoms): 3,646 to 8,245 s each on 4 vCPUs (AMD EPYC, Intel Xeon).", "r²SCAN+rVV10 relaxation in VASP, 6 runs (96 to 101 atoms): 320 to 785 s each on 16 vCPUs (AMD EPYC, Intel Xeon).", "r²SCAN response to a field in VASP, 4 runs (96 to 101 atoms): 764 to 2,063 s each on 16 vCPUs (AMD EPYC, Intel Xeon).", "r²SCAN+rVV10 force constants in VASP, 4 runs (96 to 101 atoms): 528 to 811 s each on 16 vCPUs (AMD EPYC).", "r²SCAN+rVV10 elastic constants in VASP, 6 runs (96 to 101 atoms): 749 to 1,691 s each on 16 vCPUs (AMD EPYC, Intel Xeon).", "HSE06 levels in VASP, 4 runs (96 to 101 atoms): 178 to 208 s each on 16 vCPUs (AMD EPYC, Intel Xeon).", "r²SCAN optical spectrum in VASP, 4 runs (96 to 101 atoms): 526 to 839 s each on 16 vCPUs (AMD EPYC, Intel Xeon)."]}